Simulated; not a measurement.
{"material": "amorphous SiO₂/largely crystalline HfO₂ with an oxide layer of 50% Ag and 50% Mg", "family": "dipole layers between amorphous silica and largely crystalline hafnia", "design": {"dopant": "Mg", "codopant": "Ag", "share": 50}, "added_cations_1e14_per_cm2": {"Ag": 3.63, "Mg": 3.63}, "method": "Learned potentials made this structure. NEP89 quenched the two films, and PET-MAD relaxed them, and then, with every mass set to 25 u, melted the middle of the stack at 5000 K, held it at 3200 K for 4.5 ps, cooled it to 1400 K in 9 ps and then to 100 K, and relaxed it. r²SCAN at 500 eV (PAW, Γ point, dipole correction) then relaxed it for up to 12 steps, towards 0.12 eV/Å. Atoms tagged 0 stayed where the potentials put them, and those tagged 2 moved as one body. The undoped stacks' and crystalline oxides' values were calculated beforehand in the DFT code, with the same PAW files. A threshold shift is the vacuum step of a blank, which is the same stack with a layer of HfO₂, less this stack's.", "check_against_measurements": "This method missed its check: for six elements, differences between mean shifts were 0.32 V off, where 0.25 was allowed and predicting no change gives 0.44. That supports a large change's direction, and not its size. The other quantities are unchecked. No measured shift was compared for Ag.", "limits": "There is no silicon channel, gate metal or fixed charge, and the layer was put at the interface by hand. The potentials have no explicit long-range electrostatics. PET-MAD's energies favour large dipoles more than r²SCAN's do, so it probably exaggerates differences between layers. The slab's free faces can set its gap. The melt's height is fixed by an assumed volume for each oxide, which the added thickness mostly repeats.", "note": "This is one small glass. Its step scatters from glass to glass by 0.6 to 1.2 V, depending on the layer, so only the mean of many is a prediction. A state's shares are as the DFT code divides it among the atoms, and another division would give other shares.", "zero_of_the_shifts": "The blank only adds HfO₂ to HfO₂, which should shift nothing, yet its vacuum step lies 0.26 ± 0.05 V from that of the stack with no layer, for an unknown cause. So the zero of these shifts is unsure by about that much, and those from the blank were mostly more negative than the measured ones.", "threshold_shift_of_all_cells_V": {"mean": -0.776, "standard_error": 0.081, "cells": 123, "mean_from_the_stack_with_no_layer": -0.506}, "r2SCAN": {"vacuum_step_hafnia_less_silica_eV": 0.155, "slab_gap_eV": 2.879, "highest_filled_state_shares": {"O": 0.49, "Si": 0.01, "Hf": 0.02, "Mg": 0.0, "Ag": 0.48}, "lowest_empty_state_shares": {"O": 0.53, "Si": 0.12, "Hf": 0.01, "Mg": 0.02, "Ag": 0.33}, "threshold_shift_V": -1.774, "largest_force_left_eV_per_angstrom": 0.1, "dopants": {"Ag": {"effective_coordination_number": 3.57, "oxygen_bond_angstrom": 2.404, "share_of_its_oxygens_on_Si": 0.77, "share_of_its_oxygens_on_Hf": 0.31}, "Mg": {"effective_coordination_number": 4.28, "oxygen_bond_angstrom": 2.071, "share_of_its_oxygens_on_Si": 0.38, "share_of_its_oxygens_on_Hf": 0.75}}, "Si_O_Si_bridges": 42, "oxygens_on_one_Si": 12, "O_O_bonds": 0}, "structure_from_the_learned_potentials": {"cell_angstrom": [10.5, 10.5, 28.0], "elements": "O O O O O O Si Si O Si Si O Si Si O O O Si O O O O O Si O Si O O O O O O Si O O Si Si Si O Si O O O O Si O O O Si O O Si Si Si O Si O O O Si O Si O O O Si O O O Si O O O Hf O Hf O O Hf O O O O O Hf Hf O O O O O O Hf O Hf O O O O Hf O O O O O O Hf Hf Hf Hf O O Hf O O O Hf Hf O O O Hf O O O Hf Hf Hf O Hf O O O Hf Hf O O Hf O O O O O Hf Mg Mg O Ag O Ag Ag Mg Ag O O Mg O O", "tags": "01001011010111000000111110000110010111011001010100001110001000111111111121122112221212221211211211112221111212112222212221212222212112111211211111111111111111", "positions_angstrom": [[6.141, 8.973, 7.35], [0.12, 4.32, 14.31], [9.391, 1.949, 9.11], [10.166, 5.298, 6.304], [1.105, 7.881, 9.933], [6.963, 2.756, 8.463], [8.354, 3.244, 9.292], [1.492, 10.247, 13.441], [1.742, 6.793, 5.532], [4.84, 8.802, 10.436], [8.683, 5.002, 6.91], [7.035, 0.244, 13.019], [7.23, 4.554, 11.849], [0.482, 0.592, 16.107], [5.403, 3.307, 6.505], [3.148, 7.397, 7.709], [1.824, 9.548, 8.033], [3.17, 6.574, 6.304], [3.683, 3.306, 8.483], [4.172, 9.455, 9.1], [6.301, 9.441, 10.755], [7.827, 8.299, 12.459], [8.187, 5.534, 12.817], [3.347, 3.368, 10.154], [4.839, 7.247, 10.161], [0.199, 6.823, 6.055], [8.494, 9.266, 6.626], [4.538, 7.1, 5.576], [6.724, 8.22, 5.055], [4.103, 4.757, 10.619], [9.867, 4.098, 16.782], [7.877, 6.436, 6.689], [0.592, 8.653, 8.62], [4.07, 2.058, 10.811], [10.077, 9.801, 9.104], [9.039, 0.408, 9.586], [0.92, 7.713, 11.535], [7.487, 9.749, 11.843], [7.638, 0.006, 8.865], [8.789, 7.068, 12.867], [4.046, 7.081, 13.396], [3.407, 5.007, 6.556], [8.854, 4.558, 8.484], [1.935, 6.575, 12.03], [5.357, 8.448, 5.993], [9.944, 7.136, 11.764], [4.016, 9.436, 6.335], [5.452, 9.057, 14.066], [8.147, 7.855, 5.844], [7.968, 3.675, 6.225], [6.979, 1.038, 6.517], [7.304, 10.127, 7.338], [4.093, 8.718, 13.321], [5.222, 5.706, 9.976], [5.742, 0.974, 15.142], [4.506, 4.257, 7.472], [0.11, 7.644, 7.456], [5.345, 5.358, 8.385], [8.701, 0.083, 11.131], [3.329, 9.028, 7.784], [9.567, 7.525, 5.076], [6.842, 2.643, 6.853], [8.114, 3.511, 10.868], [0.502, 10.098, 14.749], [3.966, 9.16, 11.747], [6.524, 10.202, 14.493], [1.86, 3.367, 10.756], [2.961, 9.695, 14.025], [6.646, 5.56, 10.707], [2.599, 6.225, 13.482], [1.054, 9.168, 12.273], [1.598, 1.242, 12.882], [10.293, 3.452, 22.943], [2.85, 7.424, 16.387], [8.508, 8.85, 18.013], [10.291, 10.143, 21.418], [5.042, 9.024, 21.13], [5.351, 3.966, 17.678], [4.977, 9.658, 18.485], [5.041, 6.302, 20.931], [5.042, 3.773, 21.121], [6.79, 3.453, 22.94], [0.656, 2.043, 15.518], [8.541, 9.028, 21.125], [6.075, 2.561, 16.521], [6.791, 4.891, 21.411], [10.294, 6.259, 22.883], [10.289, 1.009, 22.895], [6.776, 10.323, 19.295], [1.54, 9.023, 21.126], [3.385, 2.739, 15.967], [3.427, 4.959, 19.277], [1.541, 7.55, 22.515], [3.173, 9.902, 19.332], [1.514, 5.574, 18.738], [8.542, 3.778, 21.129], [7.56, 2.078, 17.725], [10.091, 4.969, 19.305], [1.902, 7.091, 14.634], [9.288, 8.54, 16.146], [5.049, 1.052, 20.934], [8.541, 6.305, 20.928], [3.288, 8.699, 22.945], [4.806, 1.187, 17.694], [3.924, 9.191, 16.751], [9.738, 2.191, 18.93], [5.165, 5.911, 18.471], [1.541, 2.304, 22.519], [8.744, 3.74, 18.333], [5.041, 7.552, 22.518], [1.745, 3.373, 18.072], [4.467, 6.275, 16.595], [10.294, 4.889, 21.412], [3.292, 6.256, 22.887], [1.546, 6.3, 20.929], [10.29, 8.7, 22.942], [3.291, 10.137, 21.417], [8.619, 7.039, 18.874], [6.791, 6.259, 22.886], [6.792, 8.701, 22.944], [8.542, 1.058, 20.934], [1.574, 3.75, 15.913], [1.543, 3.771, 21.125], [7.371, 3.968, 15.628], [3.293, 3.45, 22.942], [3.292, 4.889, 21.412], [8.541, 7.555, 22.513], [5.043, 2.305, 22.516], [3.294, 1.008, 22.886], [8.582, 0.455, 18.631], [1.538, 1.051, 20.937], [7.206, 5.264, 19.029], [0.064, 7.423, 19.095], [6.792, 10.143, 21.419], [9.037, 5.062, 15.258], [2.644, 7.35, 18.461], [5.865, 7.789, 18.564], [8.542, 2.305, 22.52], [9.554, 0.192, 16.742], [10.431, 10.258, 19.344], [6.796, 1.01, 22.894], [1.647, 0.414, 17.272], [2.692, 4.634, 13.786], [1.371, 8.982, 18.629], [1.088, 1.687, 18.994], [3.688, 3.048, 18.056], [9.213, 7.143, 14.431], [2.06, 0.786, 10.575], [6.211, 3.882, 12.826], [5.255, 4.93, 14.711], [4.843, 2.119, 12.994], [1.446, 3.304, 12.726], [5.741, 1.238, 9.815], [7.687, 9.481, 15.309], [8.81, 6.58, 16.874], [3.566, 0.649, 16.222], [0.802, 8.441, 16.769], [1.699, 5.64, 16.769]]}, "structure_after_r2SCAN": {"cell_angstrom": [10.5, 10.5, 28.0], "elements": "O O O O O O Si Si O Si Si O Si Si O O O Si O O O O O Si O Si O O O O O O Si O O Si Si Si O Si O O O O Si O O O Si O O Si Si Si O Si O O O Si O Si O O O Si O O O Si O O O Hf O Hf O O Hf O O O O O Hf Hf O O O O O O Hf O Hf O O O O Hf O O O O O O Hf Hf Hf Hf O O Hf O O O Hf Hf O O O Hf O O O Hf Hf Hf O Hf O O O Hf Hf O O Hf O O O O O Hf Mg Mg O Ag O Ag Ag Mg Ag O O Mg O O", "tags": "01001011010111000000111110000110010111011001010100001110001000111111111121122112221212221211211211112221111212112222212221212222212112111211211111111111111111", "positions_angstrom": [[6.141, 8.973, 7.35], [0.073, 4.035, 14.046], [9.391, 1.949, 9.11], [10.166, 5.298, 6.304], [1.083, 7.776, 9.85], [6.963, 2.756, 8.463], [8.354, 3.228, 9.274], [1.372, 10.035, 13.289], [1.742, 6.793, 5.532], [4.86, 8.802, 10.412], [8.683, 5.002, 6.91], [7.225, 0.053, 13.112], [7.146, 4.364, 11.848], [0.378, 0.304, 15.935], [5.403, 3.307, 6.505], [3.148, 7.397, 7.709], [1.824, 9.548, 8.033], [3.17, 6.574, 6.304], [3.683, 3.306, 8.483], [4.172, 9.455, 9.1], [6.262, 9.523, 10.813], [7.885, 8.135, 12.256], [8.097, 5.359, 12.788], [3.296, 3.388, 10.139], [5.019, 7.265, 10.106], [0.199, 6.823, 6.055], [8.494, 9.266, 6.626], [4.538, 7.1, 5.576], [6.724, 8.22, 5.055], [3.958, 4.844, 10.56], [9.947, 3.83, 16.545], [7.877, 6.436, 6.689], [0.592, 8.653, 8.62], [4.062, 2.176, 10.91], [10.077, 9.801, 9.104], [9.04, 0.405, 9.579], [0.867, 7.484, 11.419], [7.546, 9.656, 11.834], [7.638, 0.006, 8.865], [8.777, 6.868, 12.73], [3.966, 6.931, 13.28], [3.407, 5.007, 6.556], [8.854, 4.558, 8.484], [1.937, 6.373, 11.825], [5.357, 8.448, 5.993], [9.922, 6.801, 11.61], [4.016, 9.436, 6.335], [5.417, 8.886, 13.81], [8.147, 7.855, 5.844], [7.968, 3.675, 6.225], [6.979, 1.038, 6.517], [7.304, 10.127, 7.338], [3.996, 8.566, 13.198], [5.183, 5.686, 9.969], [5.684, 0.645, 15.096], [4.506, 4.257, 7.472], [0.11, 7.644, 7.456], [5.345, 5.358, 8.385], [8.709, 0.057, 11.116], [3.329, 9.028, 7.784], [9.567, 7.525, 5.076], [6.842, 2.643, 6.853], [8.091, 3.396, 10.86], [0.381, 9.833, 14.574], [3.845, 9.035, 11.639], [6.499, 9.918, 14.438], [1.768, 3.289, 10.619], [2.866, 9.546, 13.903], [6.558, 5.375, 10.73], [2.553, 6.01, 13.287], [0.936, 8.909, 12.188], [1.434, 1.015, 12.68], [10.263, 3.073, 22.72], [2.817, 7.108, 16.16], [8.514, 8.455, 17.908], [10.261, 9.763, 21.194], [5.012, 8.645, 20.907], [5.246, 3.671, 17.391], [4.919, 9.368, 18.256], [5.011, 5.923, 20.708], [5.012, 3.393, 20.898], [6.76, 3.074, 22.717], [0.485, 1.756, 15.343], [8.511, 8.648, 20.902], [6.065, 2.228, 16.378], [6.761, 4.512, 21.188], [10.264, 5.879, 22.66], [10.259, 0.63, 22.671], [6.726, 9.968, 19.069], [1.511, 8.643, 20.903], [3.26, 2.364, 15.593], [3.381, 4.611, 19.056], [1.511, 7.171, 22.292], [3.131, 9.574, 19.114], [1.477, 5.257, 18.508], [8.512, 3.398, 20.906], [7.476, 1.726, 17.618], [10.018, 4.64, 19.055], [1.79, 6.829, 14.425], [9.248, 8.223, 16.015], [5.019, 0.672, 20.71], [8.512, 5.926, 20.705], [3.258, 8.319, 22.722], [4.687, 0.939, 17.512], [3.85, 8.9, 16.523], [9.705, 1.871, 18.655], [5.116, 5.596, 18.273], [1.512, 1.924, 22.296], [8.713, 3.404, 18.006], [5.011, 7.172, 22.294], [1.716, 3.027, 17.821], [4.455, 5.983, 16.345], [10.264, 4.51, 21.188], [3.262, 5.876, 22.664], [1.516, 5.92, 20.706], [10.26, 8.32, 22.719], [3.261, 9.757, 21.194], [8.683, 6.628, 18.692], [6.761, 5.88, 22.663], [6.762, 8.321, 22.72], [8.513, 0.678, 20.711], [1.493, 3.428, 15.697], [1.513, 3.391, 20.902], [7.47, 3.66, 15.652], [3.263, 3.071, 22.719], [3.262, 4.509, 21.189], [8.511, 7.176, 22.29], [5.013, 1.926, 22.293], [3.264, 0.629, 22.663], [8.543, 0.105, 18.471], [1.508, 0.671, 20.713], [7.156, 4.93, 18.784], [0.116, 7.045, 18.876], [6.762, 9.763, 21.195], [9.037, 4.797, 15.068], [2.63, 7.01, 18.221], [5.68, 7.486, 18.309], [8.512, 1.925, 22.297], [9.464, -0.144, 16.575], [10.41, 9.91, 19.132], [6.766, 0.631, 22.671], [1.571, 0.117, 17.059], [2.636, 4.416, 13.546], [1.36, 8.66, 18.412], [1.051, 1.355, 18.772], [3.642, 2.715, 17.858], [9.24, 6.938, 14.271], [2.213, 0.719, 10.516], [6.159, 3.631, 12.816], [5.355, 4.829, 14.657], [4.216, 2.47, 13.375], [1.239, 3.147, 12.546], [5.916, 1.41, 10.261], [7.536, 9.072, 15.294], [8.829, 6.231, 16.674], [3.5, 0.334, 15.983], [0.768, 8.134, 16.566], [1.703, 5.314, 16.535]]}, "run_times": ["melt and quench of 2 cells with the learned potential PET-MAD, 64 runs (158 atoms): 2,712 to 5,168 s each on 4 vCPUs (AMD EPYC, Intel Xeon).", "r²SCAN relaxation, 124 runs (158 atoms): 103 to 993 s each on 16 vCPUs (AMD EPYC, Intel Xeon).", "HSE06 single point, 3 runs (158 atoms): 887 to 1,082 s each on 16 vCPUs (Intel Xeon)."]}